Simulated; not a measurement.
{"formula": "La3In4Si", "space_group": "I4/mcm", "property": "relaxed structure and formation energy", "method": {"name": "r²SCAN", "program": "dft", "known_error": "On alloys and other crystals with few anions or none in our tests, it missed measured formation enthalpies by 0.05 eV per atom and volumes by 1.5% on average. Its competing phases and elements may have used any of our builds. Put on one zero, their energies agreed within 0.13 meV per atom in nine of ten, but about one magnetic run in fifty ended in another state."}, "notes": ["A learned potential took the relaxation's first steps, and DFT finished it. No distortion of lower symmetry was looked for, except any that an order of spins or orbitals brings, so the crystal may be unstable against one.", "The hull is built from a list of measured and predicted phases of these elements, in the same method. Most of those were relaxed by a learned potential and then loosely by DFT, which in a few left the potential's cell as it was.", "The states at the Fermi level are averaged over about 0.1 eV.", "A label such as La1 counts that element's sites, in the structure's order.", "The formation energy is relative to double hcp La, tetragonal In and diamond Si.", "Our list of phases has no other structure of this formula, so none was compared."], "structure": {"cell": {"a": 8.668, "c": 12.142}, "sites": [["La", "4a", 0, 0, 0.25], ["La", "8h", 0.1665, 0.6665, 0], ["In", "16l", 0.1422, 0.6422, 0.3152], ["Si", "4c", 0, 0, 0]], "relaxed_in": "r²SCAN", "before_relaxation": {"source": "a guess, made by putting other elements into another crystal's structure, and relaxing or resizing it with learned potentials", "space_group": "I4/mcm", "cell": {"a": 8.605, "c": 11.983}, "sites": [["La", "4a", 0, 0, 0.25], ["La", "8h", 0.1634, 0.6634, 0], ["In", "16l", 0.1437, 0.6437, 0.3137], ["Si", "4c", 0, 0, 0]]}}, "values": {"formation_energy_eV_per_atom": -0.67, "energy_above_hull_meV_per_atom": 40, "cohesive_energy_eV_per_atom": 3.93, "band_gap_eV": 0.0, "states_at_fermi_level_per_eV_per_atom": 0.7, "unenhanced_sommerfeld_coefficient_mJ_per_K2_per_mol_of_atoms": 1.65, "density_g_per_cm3": 6.58, "volume_Å3_per_atom": 28.51, "magnetic_order": "none", "dimensions_of_bonding": 3, "is_polar": false, "nearest_neighbours_Å": {"In–In": 2.93, "La–Si": 3.04}, "neighbours": {"La1": "2 Si at 3.04 Å (180° apart) and 8 In at 3.43 Å", "La2": "2 Si at 3.23 Å and 6 In (2 at 3.25 and 4 at 3.50 Å)", "In": "4 In (2 at 2.93, 1 at 3.08 and 1 at 3.49 Å) and 5 La (1 at 3.25, 2 at 3.43 and 2 at 3.50 Å)", "Si": "6 La (2 at 3.04 and 4 at 3.23 Å) [octahedron]"}, "lowest_mixture_of_other_formulas": [{"formula": "La3In5", "space_group": "Cmcm", "share_of_atoms": 0.5, "formation_energy_eV_per_atom": -0.686, "structure_is_by_analogy": true}, {"formula": "La2InSi2", "space_group": "Pbam", "share_of_atoms": 0.312, "formation_energy_eV_per_atom": -0.769, "structure_is_from": "the Materials Project"}, {"formula": "LaIn2", "space_group": "Imma", "share_of_atoms": 0.188, "formation_energy_eV_per_atom": -0.67, "structure_is_from": "the Materials Project"}], "energy_above_that_mixture_meV_per_atom": 40}, "notes_on_the_results": {"notes": ["The relaxed crystal is itself among the listed phases, one built by analogy with a form of La₃In₄Ge.", "No lower state came from starting with parallel spins."]}, "run_times": {"relaxation_and_ground_state": ["The learned potential PET-MAD, first guess at the structure, which DFT may not use (16 atoms): 11 s on 4 vCPUs (AMD EPYC).", "r²SCAN single point, 5 runs (16 atoms): from 16 s (75 k-points, light settings) to 74 s (3×3×3 k-mesh, spin-polarised) on 4 vCPUs (Intel Xeon), summing to 3.6 min.", "r²SCAN relaxation (16 atoms, 5×5×5 k-mesh, 5 steps): 14 s on 16 vCPUs (Intel Xeon).", "r²SCAN single point with band energies (16 atoms, 5×5×5 k-mesh, bands at 59 k-points): 21 s on 16 vCPUs (Intel Xeon).", "Together these used 25 vCPU-minutes."]}}